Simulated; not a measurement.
{"what": "the F 1s, Ge 2p and O 1s XPS lines at a defect", "defect": "a dangling bond on Ge, backed by three Ge", "passivant": "F", "place": "0.5 Å into the Ge from interface 2, the lower (001) face of Ge under Al₂O₃", "stack": "Al₂O₃ on Ge(001)", "series": ["XPS lines: one dangling bond's passivants (at H116, a dangling bond on Ge, backed by three Ge) in a stack of Al₂O₃ on Ge(001), by the passivant", "XPS lines: F on the dangling bonds in a stack of Al₂O₃ on Ge(001)"], "model": "The clean cell has 242 atoms and is 11.4 × 11.4 Å in the plane. It repeats 17 Å of Ge and 13 Å of amorphous Al₂O₃, with no vacuum. The cell is a periodic stack of 17 Å of Ge(001), at its own r²SCAN lattice in the plane, and 13 Å of amorphous Al₂O₃, of about 3.1 g/cm³. The channel's two faces have 25 Ge–O and 4 Ge–H bonds, and 2 Ge–Ge between their own atoms. The film has just enough oxygen to close every shell. The learned potentials NEP89 and PET-MAD melted the film and cooled it over about 140 ps, with restraints that kept the faces' chosen bonds, the layers and a small dipole, and kept it from crystallising. It was chosen from several such quenches for a clean gap and a weak field in the channel, in r²SCAN. r²SCAN made and undid 12 defects in it, to let it settle, and relaxed its atoms and its period. A real interface has many local structures, and this is only one model. ", "method": "XPS binding energies by ΔSCF in VASP 6.6.1, with plane waves to 420 eV and PAW potentials, in the screened hybrid HSE06, the meta-GGA r²SCAN and the GGA PBEsol, each self-consistent. A binding energy is the total energy with one core electron taken from one atom, less the ground state's, with the atoms held. The valence electrons relax about the hole. The hole is spherical and has no spin, and the other core electrons are frozen, so there are no multiplets, spin–orbit splittings, satellites or widths. The structures were relaxed beforehand in our DFT code's HSE06. The runs have the one k-point (¼, ¼, ¼). The electron leaves the cell, and the hole's periodic images are removed by this study's own solution of Komsa and Pasquarello's model, with the layers' calculated optical permittivities. That leaves a lone hole at its nearest interface, with the thick layer on each side going on for ever, and with any layer of under 8.5 Å between them as it is. No layer has free carriers. The defect has the lowest form that a search found near its site, from starts that were built by rule or proposed by learned potentials. It's named as it was built, and its bonds show what it became. Only a few of the added and near atoms have a hole. Most near ones were picked for a bond to an added atom or for the largest change of their potential in our DFT code, so they aren't typical. Each charge has the spin that a search for lower electronic states found in our DFT code, and keeps it with the hole. Of the charges that stayed at the defect, those given are up to three that HSE06 has lowest as the Fermi level crosses the gap of Ge, with the one at its top, and the neutral one of a bare O vacancy. None under −4 was tried, and those over +4 only for some impurities and added protons. The defect's own images are removed by that model too, with static permittivities, and its cell is lined up with the clean stack at the far atoms. The PAW files are Al_GW, F, Ge_d_GW, H and O. VASP's warning from BRMIX comes once, as a charged cell's run starts from neutral atoms' densities, and is harmless there. Where mixing didn't settle, a run went on by direct minimisation, and any error from FEXCP is that first try's.", "known_errors": "Against measurements, this study's HSE06 values (r²SCAN's at metals) were off on average by 0.32 eV (28.4%) in 55 shifts of atoms at interfaces or defects (with the right sign in 50 of the 51 of 0.3 eV or more), 0.33 eV (12.1%) in 16 shifts between layers (with the right sign in 16 of the 16 of 0.3 eV or more) and 0.42 eV (42% of a typical shift of 1 eV) in 38 lines counted from another element's or from a metal's Fermi level. Our marks are 25% with nine right signs in ten for each of the first two groups, and 0.5 eV for the third. By those, the first misses. Without GeO₂'s values, whose miss led us to change Ge's PAW file, the first group was 0.29 eV (26.6%) off, and the first misses. 49 more measured values have no calculated one. A measured peak's assignment to a bonding is itself often inferred, and some were measured on another shell, as Ga's and Ge's 3d. Of the shifts in the first two groups, Ge's 5 were 0.70 eV (39%) off, too small; O's 12 were 0.50 eV (32.1%) off. As a test of the frozen core, HSE06's shifts between gas molecules were set against all-electron ΔSCF in PySCF: F 1s was, on average over 9 shifts, 0.05 eV (3%) off, mostly too large; Ge 2p was, on average over 4 shifts, 0.04 eV (1%) too large; O 1s was, on average over 15 shifts, 0.02 eV (1%) off. In r²SCAN, a cell of twice the area moved six shifts in three clean stacks by up to 0.04 eV (4% of a shift of 1 eV), and a 4 × 4 mesh of k-points by up to 0.01. A shift between two layers includes this model's interface dipole. Its error can only be judged from the band offsets, which have the functional's own error too. In our DFT code's HSE06 its barrier for holes from Ge into amorphous Al₂O₃, as a mean over its interfaces, is 0.90 eV (28%) under one laboratory's measurement. Over this study's defects the size checks average 0.02, 0.03 and 0.07 eV at charges 0, ±1 and ±2 (about 9, 3 and 6% of the initial-state changes), though far-reaching forms have none. At ±3 and ±4, where few have one, the correction for the defect's images averages 0.4 eV (25%). No higher charge has one, so those are the least sure. ", "notes": ["With the defect in charge 0, the defect has rebonded, and left the site at which it was built."], "conventions": "A shift is positive where the binding energy is higher, and counts from a layer's mean line in the clean stack: Ge 2p from that of the Ge and O 1s from that of the amorphous Al₂O₃. A mean line is that of the layer's regular inner atoms, with their mean initial state and the mean screening of up to three of them. A shift's initial-state part is that of the core's Kohn–Sham level in the ground state, and its final-state part is the rest, which comes from how the hole is screened. Each binding energy is calculated as a difference from the same line in a gas, and put on an absolute scale by the measured F 1s at 694.23 eV in HF (as given in Huang, J. Chem. Theory Comput., 20, 7990, 2024) and O 1s at 539.9 eV in H₂O (as given in Huang, J. Chem. Theory Comput., 20, 7990, 2024). A shift uses no measured value. The valence edge of Ge is its bulk's, at the layer's middle in the clean stack, in each functional's own bands, and a crystal's includes spin–orbit coupling. Its distance from this cell's last filled level is our DFT code's, with r²SCAN's for PBEsol. A measurement from the Fermi level is higher by that level's height over the edge. An IAO charge is an atom's charge in our DFT code's intrinsic atomic orbitals, in HSE06, without the hole. Atoms keep their numbers in the clean stack. A depth counts from the plane that divides two layers, which an interface's own atoms can lie on either side of. Interface 1 is the upper (001) face of Ge under Al₂O₃. Interface 2 is the lower (001) face of Ge under Al₂O₃. Added atoms follow the last. A change is an atom's binding energy with the defect, less its own in the clean stack. Places in Å count from the defect's centre, with z across the layers.", "mean_lines_of_the_clean_stack": [{"line": "Ge 2p", "layer": "Ge", "inner_atoms": 64, "of_which_a_hole_counts_in_the_mean": 1, "shift_eV": "the zero", "Ge 2p binding energy from the valence edge of Ge, less that of gaseous GeH₄ from the vacuum, eV": {"HSE06": -7.52, "r²SCAN": -7.44, "PBEsol": -7.23}, "standard_deviation_of_their_initial_state_shifts_in_PBEsol_eV": 0.06, "slope_of_the_layer's_initial_state_shifts_along_z_in_PBEsol_eV_per_nm": 0.0, "part of the line that is screening by the other layers, in the continuum model, eV": 0.02}, {"line": "O 1s", "layer": "amorphous Al₂O₃", "inner_atoms": 52, "of_which_a_hole_counts_in_the_mean": 3, "shift_eV": "the zero", "O 1s binding energy from the valence edge of Ge, eV": {"HSE06": 530.68, "r²SCAN": 530.97, "PBEsol": 531.19}, "standard_deviation_of_their_initial_state_shifts_in_PBEsol_eV": 0.46, "slope_of_the_layer's_initial_state_shifts_along_z_in_PBEsol_eV_per_nm": 0.0, "part of the line that is screening by the other layers, in the continuum model, eV": -0.18}], "the_same_atoms_in_the_clean_stack": [{"atom": "Ge6", "place": "0.6 Å into the Ge from interface 2", "bonds_angstrom": {"H116": 1.517, "Ge16": 2.424, "Ge9": 2.433, "Ge3": 2.477}, "iao_charge": 0.11, "Ge 2p shift, eV": {"HSE06": -0.14, "r²SCAN": -0.15, "PBEsol": -0.17}, "parts_of_PBEsol's_shift_eV": {"initial_state": -0.29, "final_state": 0.12}}, {"atom": "O137", "place": "2.1 Å into the amorphous Al₂O₃ from interface 2", "bonds_angstrom": {"Al197": 1.773, "Al183": 1.847, "Al158": 1.883}, "bond_angles_degrees": [95, 98, 126], "iao_charge": -0.93, "O 1s shift, eV": {"HSE06": -0.59, "r²SCAN": -0.64, "PBEsol": -0.58}, "parts_of_PBEsol's_shift_eV": {"initial_state": -0.33, "final_state": -0.25}}], "with_the_defect": [{"charge": "0", "net_spin_moment_mu_B": 0, "Fermi levels at which our DFT code's HSE06 has it lowest of the charges that stayed at the defect, in eV over the valence edge of Ge where that layer comes nearest, in a gap of 0.67 eV": [0.0, 0.67], "place": "0.4 Å into the amorphous Al₂O₃ from interface 2", "new_bonds_angstrom": {"Ge6–O137": 1.89, "Ge6–F243": 1.77, "O112–Al183": 2.2, "O166–Al183": 1.88}, "broken_bonds_angstrom": {"Ge6–Ge16": 2.84, "O137–Al183": 3.06}, "atoms_with_a_hole": [{"atom": "F243", "which": "added", "place": "0.8 Å into the amorphous Al₂O₃ from interface 2", "bonds_angstrom": {"Ge6": 1.767}, "iao_charge": -0.5, "F 1s binding energy from the valence edge of Ge, eV": {"HSE06": 683.43, "r²SCAN": 683.72, "PBEsol": 683.88}}, {"atom": "Ge6", "which": "bonded to the added F", "place": "0.1 Å into the amorphous Al₂O₃ from interface 2", "bonds_angstrom": {"F243": 1.767, "O137": 1.888, "Ge3": 2.446, "Ge9": 2.539}, "iao_charge": 0.83, "Ge 2p shift, eV": {"HSE06": 0.68, "r²SCAN": 0.6, "PBEsol": 0.46}, "parts_of_PBEsol's_shift_eV": {"initial_state": 0.11, "final_state": 0.35}, "change_eV": {"HSE06": 0.82, "r²SCAN": 0.75, "PBEsol": 0.63}, "parts_of_PBEsol's_change_eV": {"initial_state": 0.4, "final_state": 0.23}}, {"atom": "O137", "which": "2.1 Å from the defect's centre", "place": "1.8 Å into the amorphous Al₂O₃ from interface 2", "bonds_angstrom": {"Al197": 1.799, "Ge6": 1.888, "Al158": 1.956}, "bond_angles_degrees": [117, 119, 120], "iao_charge": -0.82, "O 1s shift, eV": {"HSE06": -0.44, "r²SCAN": -0.49, "PBEsol": -0.48}, "parts_of_PBEsol's_shift_eV": {"initial_state": 0.49, "final_state": -0.97}, "change_eV": {"HSE06": 0.15, "r²SCAN": 0.15, "PBEsol": 0.09}, "parts_of_PBEsol's_change_eV": {"initial_state": 0.81, "final_state": -0.72}}], "near_atoms_angstrom": {"Ge6": [0.73, -0.3, 0.39], "F243": [-0.73, 0.3, -0.39], "O137": [1.53, -0.47, -1.31], "Ge16": [-1.25, 0.41, 2.3], "Ge3": [2.26, 1.45, 1.16], "O219": [-0.78, -1.7, -2.42], "Al197": [1.08, -1.83, -2.4], "Ge9": [1.31, -2.19, 1.99], "O113": [2.79, 1.66, -0.5], "Al158": [2.28, 1.13, -2.15], "O115": [-1.62, -3.09, 0.0], "Ge7": [-2.75, 2.06, 1.17], "O230": [0.81, 1.31, -3.31], "O117": [-3.28, 1.68, -0.57], "O139": [-0.56, 3.23, -1.83], "O109": [-1.77, 3.43, 0.4], "Al148": [-2.28, 2.93, -1.49], "O138": [-2.23, 1.95, -3.06], "Al141": [-0.54, 2.56, -3.51]}, "PBEsol's initial-state changes of the near atoms' lines, with no hole, eV": {"Ge6 2p": 0.4, "O137 1s": 0.81, "Ge16 2p": -0.53, "Ge3 2p": -0.03, "O219 1s": -0.16, "Al197 2p": 0.24, "Ge9 2p": 0.12, "O113 1s": -0.07, "Al158 2p": 0.28, "O115 1s": -0.04, "Ge7 2p": -0.17, "O230 1s": 0.0, "O117 1s": -0.11, "O139 1s": -0.04, "O109 1s": -0.03, "Al148 2p": 0.1, "O138 1s": 0.02, "Al141 2p": 0.1}}], "agreement_of_the_functionals_on_the_changes": {"margin": 0.1, "all methods": {"on_each_atom's_sign": {"agree": 1, "disagree": 0, "too_close_to_tell": 1}, "on_each_pair's_order": {"agree": 1, "disagree": 0}}, "r²SCAN against HSE06": {"on_each_atom's_sign": {"agree": 2, "disagree": 0}, "on_each_pair's_order": {"agree": 1, "disagree": 0}, "mean_difference": -0.035, "mean_absolute_difference_as_percent_of_the_mean_size": 7.2, "mean_absolute_difference_in_changes_between_atoms_as_percent_of_their_mean_size": 10.4}, "PBEsol against HSE06": {"on_each_atom's_sign": {"agree": 1, "disagree": 0, "too_close_to_tell": 1}, "on_each_pair's_order": {"agree": 1, "disagree": 0}, "mean_difference": -0.125, "mean_absolute_difference_as_percent_of_the_mean_size": 25.8, "mean_absolute_difference_in_changes_between_atoms_as_percent_of_their_mean_size": 19.4}}, "median minutes for one hole on 32 CPUs, with each functional starting from the last one's orbitals": {"PBEsol": 7.9, "r²SCAN": 9.3, "HSE06": 61.4}, "run_times": ["single points of the ground state in VASP, in PBEsol, then r²SCAN, then HSE06, 2 runs (242 atoms): 6,122 to 6,509 s each on 32 vCPUs (AMD EPYC, Intel Xeon).", "single points with a core hole in VASP, in PBEsol, then r²SCAN, then HSE06, 9 runs (242 atoms): 3,131 to 12,195 s each on 32 vCPUs (AMD EPYC, Intel Xeon)."]}